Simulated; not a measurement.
{"title": "On FeF₃(01-12) at its fivefold site, one Fe atom takes 1 Cl in exchange for the surface's halide", "sort": "ligand exchange", "process": "A model of a step in thermal atomic layer etching. Materials and reagents are varied systematically, so this pair needn't be a known or workable etch.", "surface": "FeF₃(01-12) at its fivefold site. The reacting atom is one of the top Fe atoms, chosen for its low coordination. It starts with 5 F as neighbours, of which no F is terminal.", "notation": "Each energy is that of its equation's right side less the left, so it's negative where energy is released. What isn't in square brackets is a gas.", "series": [{"series": "On fluorides and fluorinated surfaces, a metal atom takes 1 Cl in exchange for the surface's halide", "what_changes": "the surface", "here": "FeF₃(01-12) at its fivefold site"}, {"series": "On the fivefold site of the (01-12) face of a trifluoride of corner-sharing octahedra, a metal atom takes 1 Cl in exchange for the surface's halide", "what_changes": "the compound", "here": "FeF₃"}, {"series": "On FeF₃(01-12) at its fivefold site, one Fe atom takes 1 of an anionic ligand in exchange for the surface's halide", "what_changes": "the ligand", "here": "Cl"}, {"series": "On FeF₃(01-12) at its fivefold site, one Fe atom takes one Cl after another", "what_changes": "their number", "here": 1}], "method": {"slab": "The slab was cut from the crystal, at r²SCAN+rVV10's lattice, as a stoichiometric and nonpolar one whose ending the learned potential PET-MAD chose. Both its sides were relaxed in r²SCAN+rVV10 before its lowest atoms were held. Its ions start in high spin, in an antiferromagnetic order. The searches for lower electronic states keep that order, and no Hubbard U is used. For this record DFT relaxed all but the 35 held atoms of the slab's 120 (Fe₃₀F₉₀), in a periodic cell of 11.30 by 11.76 Å at 87° (1.33 nm²) that is 30 Å high.", "dft": "Plane-wave PAW DFT in our DFT code, with a cutoff of 570 eV (around which the plane waves fade out), the Γ point alone, Gaussian smearing of 0.02 eV and a dipole correction. Each gas is one molecule in a box, at the same cutoff. Structures were converged on r²SCAN+rVV10's own forces, to 0.03 eV/Å unless a doubt says otherwise, by our optimiser, in which a learned potential only chooses the next point. Each energy is then a single point with a search for lower electronic states, magnetic ones included. The values in HSE06-D3(BJ), rev-vdW-DF2, RPBE and ωB97M-V are such single points on r²SCAN+rVV10's structures, and not those methods' own minima or saddles. RPBE has no dispersion term, so can put a state that dispersion binds, as it does a large adsorbed molecule, far too high.", "search": "Each changed surface was searched with the potential PET-MAD-S 1.6, learned from r²SCAN without spin, with D3(BJ) added, in 144 to 480 relaxations from random starts, short hot dynamics, ligands placed anew and hops of anions. That potential was shown Ga in place of Fe. The lowest forms were then annealed and ranked again by a second learned potential, for further starts. Only forms in which every ligand is whole and bonded to the reacting atom, and no other metal atom has moved by over 1.6 Å, were counted. Those counts include a deeper search, from new starts and with more moves of anions, for the surface without its Fe atom and 3 F. For the surface without its Fe atom and 3 F, with its other metal atoms free to change sites, DFT also relaxed a form that was found from another start. The vacancy was also searched without the limit on moves. Molecules' shapes and spins were searched with the learned potential OrbMol-v2. DFT relaxed the lowest one or few of each, and its own lowest is given. A lower form may exist.", "crystal": "The bulk crystal is FeF₃ in the space group R-3c, relaxed in r²SCAN+rVV10, with a 5×5×5 mesh of k-points. It starts as an antiferromagnet, and its largest moment in μB ends at 4.3 in HSE06-D3(BJ), 4.0 in RPBE, 4.0 in rev-vdW-DF2, 4.2 in r²SCAN+rVV10 and 4.3 in ωB97M-V."}, "known_errors": ["This sort missed our check against the temperatures at which chlorosilanes and TiCl₄ begin to etch fluoride powders, which tests only an order. Over 17 cases, the energy of an atom's whole removal from one flat face in r²SCAN+rVV10 put 28 of 38 like pairs (74%) in the measured order, where the mark was 75% and chance gives 50%. Those cases rest on seven slabs, and no other ligand or sort of surface was tested.", "A search with twice the effort and another seed led DFT to a form of one of the changed surfaces over 0.1 eV lower in 11 of 46 repeated cases (by up to 1.33 eV). Those repeats were made without any deeper search. On halides, slabs with 1.5 to 2.1 times the atoms changed 12 cases' energies by 0.076 eV on average (2.1% of their mean size), and by at most 0.22. VASP, on the same structures and where it found the same total moments, changed 26 cases' energies by 0.035 eV on average (1.3% of their mean size), and by at most 0.18. A finer k-mesh changed 24 cases' energies by 0.007 eV on average (0.2% of their mean size), and by at most 0.08.", "With two or more ligands on the atom, one search alone can miss a far lower form. ", "Molecules and crystals passed our check of the changes between like cases, against measured or tabulated enthalpies, which include the vibrations that these energies lack. r²SCAN+rVV10's mean errors, with their shares of the enthalpies' mean size, were 0.17 eV (5%) for 19 sublimations of halides, 0.10 eV (9%) for 13 gaseous dimers and adducts, 0.31 eV (33%) for 9 gas reactions that each exchange two to four F for Cl (half of it from InF₃ alone) and 0.33 eV (35%) for 4 reactions that form gaseous acetylacetonates. In the first two groups its values mostly lie above the enthalpies. On r²SCAN+rVV10's structures the four shares were 4, 8, 50 and 52% in HSE06-D3(BJ); 11, 10, 39 and 46% in rev-vdW-DF2; 43, 42, 41 and 53% in RPBE; 4, 5, 35 and 24% in ωB97M-V.", "Energies are electronic ones, extrapolated to no smearing, with no zero-point, thermal or entropy terms and no spin–orbit coupling. They hold for this slab and coverage, and the slab's size wasn't varied for this case.", "These are differences between minima. No barrier was calculated, nor any decomposition of the ligands, and each gas is the one written molecule, though some would condense or form larger ones."], "values": [{"quantity": "energy to take up the last ligand from its acid", "definition": "[the starting surface] + HCl → [the surface with 1 Cl on its Fe atom and 1 F fewer] + HF", "eV": {"r²SCAN+rVV10": -0.09, "HSE06-D3(BJ)": 0.0, "rev-vdW-DF2": -0.04, "RPBE": 0.24, "ωB97M-V": -0.09}, "agreement": "The 4 methods with dispersion span 0.09 eV. RPBE, without dispersion, has the opposite sign to r²SCAN+rVV10."}, {"quantity": "energy for the atom to leave with its ligands", "definition": "[the surface with 1 Cl on its Fe atom and 1 F fewer] → [the surface without its Fe atom and 3 F] + FeF₂Cl", "eV": {"r²SCAN+rVV10": 4.69, "HSE06-D3(BJ)": 4.05, "rev-vdW-DF2": 3.62, "RPBE": 2.01, "ωB97M-V": 4.73}, "agreement": "The 4 methods with dispersion agree on the sign, and span 1.11 eV, or 24% of r²SCAN+rVV10's value. RPBE, without dispersion, has the same sign as r²SCAN+rVV10."}, {"quantity": "energy for the atom to leave as its plain halide", "definition": "[the starting surface] → [the surface without its Fe atom and 3 F] + FeF₃", "eV": {"r²SCAN+rVV10": 4.95, "HSE06-D3(BJ)": 4.42, "rev-vdW-DF2": 3.95, "RPBE": 2.6, "ωB97M-V": 4.93}, "agreement": "The 4 methods with dispersion agree on the sign, and span 1.00 eV, or 20% of r²SCAN+rVV10's value. RPBE, without dispersion, has the same sign as r²SCAN+rVV10."}, {"quantity": "energy of the whole removal from this site", "definition": "[the starting surface] + HCl → [the surface without its Fe atom and 3 F] + FeF₂Cl + HF", "eV": {"r²SCAN+rVV10": 4.6, "HSE06-D3(BJ)": 4.06, "rev-vdW-DF2": 3.58, "RPBE": 2.24, "ωB97M-V": 4.64}, "agreement": "The 4 methods with dispersion agree on the sign, and span 1.06 eV, or 23% of r²SCAN+rVV10's value. RPBE, without dispersion, has the same sign as r²SCAN+rVV10."}, {"quantity": "energy of the vacancy's healing", "definition": "[the surface without its Fe atom and 3 F] → [the surface without its Fe atom and 3 F, with its other metal atoms free to change sites]", "eV": {"r²SCAN+rVV10": -0.5, "HSE06-D3(BJ)": -0.43, "rev-vdW-DF2": -0.14, "RPBE": -0.06, "ωB97M-V": -0.69}, "agreement": "The 4 methods with dispersion agree on the sign, and span 0.55 eV, or 110% of r²SCAN+rVV10's value. RPBE, without dispersion, has the same sign as r²SCAN+rVV10."}, {"quantity": "energy of the whole removal from the bulk crystal", "definition": "[one Fe atom's share of the bulk crystal] + HCl → FeF₂Cl + HF", "eV": {"r²SCAN+rVV10": 2.66, "HSE06-D3(BJ)": 2.28, "rev-vdW-DF2": 1.93, "RPBE": 0.95, "ωB97M-V": 2.7}, "agreement": "The 4 methods with dispersion agree on the sign, and span 0.77 eV, or 29% of r²SCAN+rVV10's value. RPBE, without dispersion, has the same sign as r²SCAN+rVV10."}, {"quantity": "energy to take up the last ligand from another reagent", "definition": "[the starting surface] + SiCl₄ → [the surface with 1 Cl on its Fe atom and 1 F fewer] + SiFCl₃", "eV": {"r²SCAN+rVV10": -0.64, "HSE06-D3(BJ)": -0.43, "rev-vdW-DF2": -0.52, "RPBE": -0.23, "ωB97M-V": -0.61}, "agreement": "The 4 methods with dispersion agree on the sign, and span 0.21 eV, or 33% of r²SCAN+rVV10's value. RPBE, without dispersion, has the same sign as r²SCAN+rVV10."}, {"quantity": "energy of the whole removal from this site by that reagent", "definition": "[the starting surface] + SiCl₄ → [the surface without its Fe atom and 3 F] + FeF₂Cl + SiFCl₃", "eV": {"r²SCAN+rVV10": 4.05, "HSE06-D3(BJ)": 3.62, "rev-vdW-DF2": 3.1, "RPBE": 1.78, "ωB97M-V": 4.12}, "agreement": "The 4 methods with dispersion agree on the sign, and span 1.02 eV, or 25% of r²SCAN+rVV10's value. RPBE, without dispersion, has the same sign as r²SCAN+rVV10."}], "notes": ["In the search for the surface with 1 Cl on its Fe atom and 1 F fewer, the learned potential met a form 0.28 eV below its own lowest, in which a ligand was no longer bonded to the reacting atom, and which DFT didn't calculate. That form was passed over, so the state may be metastable.", "The energies of leaving and removal are to the vacancy at the atom's own site. Adding the energy of healing gives them once its neighbours have moved.", "HSE06-D3(BJ)'s values are less sure, since the program warned of the starting surface, the surface with 1 Cl on its Fe atom and 1 F fewer, the surface without its Fe atom and 3 F and the surface without its Fe atom and 3 F, with its other metal atoms free to change sites (dispersion reference change).", "D3's coefficients for Fe switch near these structures, by a step of about 0.10 eV for each such atom, so HSE06-D3(BJ)'s values, and any that build on them, are less sure."], "states": {"about": "All of these are r²SCAN+rVV10's, unless a key names another method. An atom's number is its place in the cell, and a bonded neighbour is any atom within about 1.3 times the sum of the covalent radii. Atoms' moments are Hirshfeld's. A slab's gap and edges are those of the whole thin slab at its k-points, surface states and underside included, so they aren't the material's own. Where a molecule has no bound empty level, its LUMO is a state of its box. The dipole is the whole cell's, and is positive where its positive end is on top. Numbers differ from state to state. Positions are those of the reacting atom, its ligands and their bonded neighbours, or of the atoms around a vacancy, with the vacuum along +z.", "each": [{"state": "the starting surface", "formula": "Fe₃₀F₉₀", "bonded_neighbours_Å": {"Fe23": "F95 1.85, F96 1.88, F100 1.89, F94 1.89, F97 1.89"}, "bonds_that_tie_it_to_the_surface_Å": {"Fe23": [1.85, 1.88, 1.89, 1.89, 1.89]}, "bader_charges_e": {"Fe23": 2.07}, "moments_muB": {"cell": 0.0, "Fe23": -4.18, "sizes on the other Fe": "4.14 to 4.19"}, "gap_eV": {"r²SCAN+rVV10": 2.09, "HSE06-D3(BJ)": 4.4}, "band_edges_from_the_vacuum_eV": {"r²SCAN+rVV10": {"highest_filled": -9.23, "lowest_empty": -7.14}, "HSE06-D3(BJ)": {"highest_filled": -10.86, "lowest_empty": -6.45}}, "dipole_e_Å": 0.0, "positions_Å": "Fe23 5.42 10.26 14.96; F94 7.09 11.12 14.83; F95 4.79 10.45 13.23; F96 3.95 9.32 15.68; F97 6.34 8.61 14.84; F100 4.75 11.85 15.72"}, {"state": "the surface with 1 Cl on its Fe atom and 1 F fewer", "formula": "Fe₃₀ClF₈₉", "other_starts_relaxed_by_dft_lie_higher_by_eV": [0.24, 0.26, 0.3], "bonded_neighbours_Å": {"Fe23": "F99 1.90, F96 1.91, F95 1.92, F94 1.92, F93 1.96, Cl120 2.52"}, "bonds_that_tie_it_to_the_surface_Å": {"Fe23": [1.9, 1.91, 1.92, 1.92, 1.96]}, "ligands'_bonds_to_metal_atoms_Å": ["Cl: Cl120–Fe13 2.34, Cl120–Fe23 2.52"], "rise_from_its_starting_place_Å": 0.13, "bader_charges_e": {"Fe23": 2.04, "Cl120": -0.51}, "moments_muB": {"cell": 0.0, "Fe23": -4.17, "sizes on the other Fe": "4.14 to 4.19"}, "gap_eV": {"r²SCAN+rVV10": 1.98, "HSE06-D3(BJ)": 3.79}, "band_edges_from_the_vacuum_eV": {"r²SCAN+rVV10": {"highest_filled": -8.92, "lowest_empty": -6.94}, "HSE06-D3(BJ)": {"highest_filled": -10.03, "lowest_empty": -6.24}}, "dipole_e_Å": 0.21, "positions_Å": "Fe13 8.75 11.35 15.27; Fe23 5.60 10.37 15.09; F93 7.10 11.31 14.25; F94 4.88 10.40 13.30; F95 4.05 9.39 15.67; F96 6.45 8.68 14.81; F99 4.66 11.92 15.63; Cl120 7.18 10.96 16.96"}, {"state": "HCl", "formula": "HCl", "bonded_neighbours_Å": {"H1": "Cl2 1.28"}, "bader_charges_e": {"H1": 0.29, "Cl2": -0.29}}, {"state": "HF", "formula": "HF", "bonded_neighbours_Å": {"H1": "F2 0.92"}, "bader_charges_e": {"H1": 0.72, "F2": -0.72}}, {"state": "the surface without its Fe atom and 3 F", "formula": "Fe₂₉F₈₇", "other_starts_relaxed_by_dft_lie_higher_by_eV": [0.0, 0.13, 0.16, 0.16], "bonded_neighbours_Å": {"F93": "Fe22 1.80", "F97": "Fe26 1.75", "F92": "Fe13 1.75", "Fe26": "F97 1.75, F104 1.88, F95 1.89, F103 1.94, F96 1.98", "Fe28": "F94 1.75, F68 1.89, F101 1.91, F85 1.93, F106 1.97", "Fe27": "F110 1.76, F100 1.96, F75 1.97, F60 2.00, F111 2.03, F71 2.11", "F94": "Fe28 1.75", "Fe13": "F92 1.75, F109 1.89, F67 1.93, F69 1.94, F77 1.96"}, "moments_muB": {"cell": 5.0, "sizes on the other Fe": "4.14 to 4.19"}, "gap_eV": {"r²SCAN+rVV10": 1.49, "HSE06-D3(BJ)": 3.69}, "dipole_e_Å": 0.44, "positions_Å": "Fe13 -2.15 11.47 15.41; Fe26 4.67 13.78 15.15; Fe27 6.14 6.64 15.28; Fe28 1.92 9.15 15.30; F92 -3.23 11.82 16.74; F93 4.73 10.49 13.12; F94 2.22 9.64 16.95; F97 4.28 12.87 16.60"}, {"state": "FeF₂Cl", "formula": "FeClF₂", "other_starts_relaxed_by_dft_lie_higher_by_eV": [0.0], "bonded_neighbours_Å": {"Fe1": "F3 1.75, F2 1.75, Cl4 2.12"}, "bader_charges_e": {"Fe1": 1.78, "F2": -0.64, "F3": -0.64, "Cl4": -0.51}, "moments_muB": {"molecule": 5.0, "Fe1": 4.11, "Cl4": 0.33, "F2": 0.28, "F3": 0.28}, "homo_lumo_gap_eV": {"r²SCAN+rVV10": 1.92, "HSE06-D3(BJ)": 3.71}, "positions_Å": "Fe1 7.69 7.70 7.93; F2 9.32 7.07 8.03; F3 6.72 7.29 6.53; Cl4 6.90 8.92 9.48"}, {"state": "FeF₃", "formula": "FeF₃", "other_starts_relaxed_by_dft_lie_higher_by_eV": [0.0], "bonded_neighbours_Å": {"Fe1": "F3 1.75, F4 1.75, F2 1.75"}, "bader_charges_e": {"Fe1": 1.92, "F4": -0.64}, "moments_muB": {"molecule": 5.0, "Fe1": 4.18, "F2": 0.27, "F3": 0.27, "F4": 0.27}}, {"state": "the surface without its Fe atom and 3 F, with its other metal atoms free to change sites", "formula": "Fe₂₉F₈₇", "other_starts_relaxed_by_dft_lie_higher_by_eV": [0.14, 0.26, 0.28, 0.29, 0.33, 0.39], "bonded_neighbours_Å": {"F93": "Fe28 1.97, Fe22 1.99", "Fe28": "F111 1.76, F85 1.95, F93 1.97, F94 2.02, F101 2.07, F108 2.11", "F94": "Fe27 1.92, Fe28 2.02", "F97": "Fe26 1.85, Fe29 2.14", "Fe26": "F104 1.85, F97 1.85, F96 1.92, F103 1.92, F95 1.93", "Fe27": "F110 1.91, F100 1.92, F94 1.92, F109 1.92, F75 1.97, F71 2.01", "Fe13": "F92 1.76, F66 1.95, F69 1.98, F67 2.00, F77 2.06, F68 2.13", "F92": "Fe13 1.76"}, "moments_muB": {"cell": 5.0, "sizes on the other Fe": "4.14 to 4.22"}, "gap_eV": {"r²SCAN+rVV10": 1.76, "HSE06-D3(BJ)": 3.96}, "dipole_e_Å": 0.37}, {"state": "SiCl₄", "formula": "SiCl₄", "bonded_neighbours_Å": {"Si1": "Cl3 2.02, Cl2 2.02, Cl5 2.02, Cl4 2.02"}, "bader_charges_e": {"Si1": 3.03, "Cl5": -0.76}}, {"state": "SiFCl₃", "formula": "SiCl₃F", "bonded_neighbours_Å": {"Si1": "F2 1.57, Cl3 2.01, Cl4 2.01, Cl5 2.01"}, "bader_charges_e": {"Si1": 3.14, "F2": -0.86, "Cl5": -0.76}}]}, "run_times": ["r²SCAN+rVV10 relaxation in our DFT code, with the learned potential PET-MAD choosing the steps, 17 runs (116 to 120 atoms): 211 to 865 s each on 16 vCPUs (AMD EPYC, Intel Xeon).", "r²SCAN+rVV10 single point in our DFT code, with a search for lower electronic states, 17 runs (116 to 120 atoms): 109 to 477 s each on 16 vCPUs (AMD EPYC, AMD EPYC 9755, Intel Xeon).", "search for low forms with the learned potential PET-MAD and D3(BJ), 5 runs (116 to 120 atoms): 1,001 to 3,739 s each on 16 vCPUs (AMD EPYC).", "search for low forms with the learned potential PET-MAD and D3(BJ) (120 atoms): 2,115 s on 32 vCPUs (AMD EPYC).", "rev-vdW-DF2 single point in our DFT code, with a search for lower electronic states, 4 runs (116 to 120 atoms): 68 to 121 s each on 16 vCPUs (AMD EPYC, Intel Xeon).", "RPBE single point in our DFT code, with a search for lower electronic states, 4 runs (116 to 120 atoms): 71 to 264 s each on 16 vCPUs (AMD EPYC, Intel Xeon).", "HSE06-D3(BJ) single point in our DFT code, with a search for lower electronic states, 2 runs (116 to 120 atoms): 20 to 29 s each on one H200.", "ωB97M-V single point in our DFT code, with a search for lower electronic states, 2 runs (116 to 120 atoms): 37 to 46 s each on one H200.", "anneals by molecular dynamics, and relaxations with a learned potential, and not DFT, 3 runs (116 to 120 atoms): 102 to 143 s each on one shared H100.", "HSE06-D3(BJ) single point in our DFT code, with a search for lower electronic states (120 atoms): 435 s on 16 vCPUs (AMD EPYC).", "ωB97M-V single point in our DFT code, with a search for lower electronic states (120 atoms): 3,418 s on 16 vCPUs (Intel Xeon).", "search for a molecule's low forms with the learned potential OrbMol-v2, 6 runs (2 to 5 atoms): 9 to 37 s each on 8 vCPUs (AMD EPYC).", "r²SCAN+rVV10 relaxation of a molecule in our DFT code, with the learned potential OrbMol-v2 choosing the steps, 8 runs (2 to 5 atoms): 12 to 98 s each on 16 vCPUs (AMD EPYC).", "r²SCAN+rVV10 single point of a molecule in our DFT code, with a search for lower electronic states, 8 runs (2 to 5 atoms): 31 to 193 s each on 8 vCPUs (AMD EPYC, Intel Xeon).", "rev-vdW-DF2 single point of a molecule in our DFT code, with a search for lower electronic states, 6 runs (2 to 5 atoms): 18 to 122 s each on 8 vCPUs (AMD EPYC, Intel Xeon).", "RPBE single point of a molecule in our DFT code, with a search for lower electronic states, 6 runs (2 to 5 atoms): 9 to 49 s each on 8 vCPUs (AMD EPYC, Intel Xeon).", "HSE06-D3(BJ) single point of a molecule in our DFT code, with a search for lower electronic states, 4 runs (2 to 5 atoms): 17 to 28 s each on 8 vCPUs (AMD EPYC).", "ωB97M-V single point of a molecule in our DFT code, with a search for lower electronic states, 4 runs (2 to 5 atoms): 60 to 99 s each on 8 vCPUs (AMD EPYC).", "HSE06-D3(BJ) single point of a molecule in our DFT code, with a search for lower electronic states (4 atoms): 89 s on 16 vCPUs (Intel Xeon).", "ωB97M-V single point of a molecule in our DFT code, with a search for lower electronic states (4 atoms): 104 s on 16 vCPUs (AMD EPYC).", "HSE06-D3(BJ) single point of a molecule in our DFT code, with a search for lower electronic states (4 atoms): 14 s on one H200.", "ωB97M-V single point of a molecule in our DFT code, with a search for lower electronic states (4 atoms): 18 s on one H200.", "HSE06-D3(BJ) single point in our DFT code, with a search for lower electronic states (116 atoms): 18 s on one H100.", "ωB97M-V single point in our DFT code, with a search for lower electronic states (116 atoms): 36 s on one H100.", "r²SCAN+rVV10 single point of the bulk crystal in our DFT code, with a search for lower electronic states (8 atoms): 15 s on 16 vCPUs (AMD EPYC).", "rev-vdW-DF2 single point of the bulk crystal in our DFT code, with a search for lower electronic states (8 atoms): 7 s on 16 vCPUs (AMD EPYC).", "RPBE single point of the bulk crystal in our DFT code, with a search for lower electronic states (8 atoms): 6 s on 16 vCPUs (AMD EPYC).", "HSE06-D3(BJ) single point of the bulk crystal in our DFT code, with a search for lower electronic states (8 atoms): 17 s on one H200.", "ωB97M-V single point of the bulk crystal in our DFT code, with a search for lower electronic states (8 atoms): 22 s on one H200."]}